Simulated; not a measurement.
{"material": "Cr₃Ge on β-Ga₂O₃(100)", "family": "contacts to zinc oxide and gallium oxide", "design": {"semiconductor": "beta-Ga2O3", "face": "(100)", "contact": "Cr3Ge"}, "name": "Cr₃Ge on β-Ga₂O₃(100)", "semiconductor": "beta-Ga2O3", "semiconductor_face": "(100)", "contact": "Cr3Ge", "contact_structure": "A15", "contact_space_group": "Pm-3n", "spin": "none, so any magnetic order is left out", "terminating_element": null, "segregated_element": null, "method": "Periodic cells of alternating semiconductor and contact, each with two interfaces and its own orientation of the contact, which takes the strain. The learned potential PET-MAD chose each cell's endings and arrangement. The DFT code then relaxed all but the semiconductor's middle in r²SCAN (PAW, 480 eV). A barrier joins r²SCAN's Fermi level to the bulk's HSE06 band edges through the electrostatic potential in that middle. It and the interface energy are means of the cell's two interfaces. The interface energy is against the bulk semiconductor and the strained contact, whose strain energy is the learned potential's, at the chemical potentials given, which are in the middle of any range that is left free, and against the pure element for any added atoms. That with no reservoir has each cell at the potentials that favour it least, of those that the two crystals allow. A relaxation has settled once its forces are under 0.12 eV/Å and the next step promises under 0.03 eV, or once they are under 0.35 eV/Å and two steps have gained under 0.03 eV.", "check_against_measurements": {"summary": "This method failed its comparison with measurements on such contacts. Against published electron barriers of 28 contacts on ZnO and β-Ga₂O₃, it was 0.57 eV off (root mean square), and 0.28 eV too low on average. The difference between two contacts was 0.75 eV off, which is worse than the 0.25 eV of predicting none, as it makes barriers vary with the metal far more than measured ones do. Compounds and interface energies are unchecked. That comparison came before the search was made to favour stoichiometric faces, and a rerun of most of its cases was still worse than predicting none. The calculated gaps of ZnO and β-Ga₂O₃ are only 2.50 and 4.19 eV, against a measured 3.35 (as quoted in Allen's thesis, University of Canterbury, 2008) and 4.88 (as quoted by Mock et al., Physical Review B 96, 245205, 2017), so hole barriers are probably too low. So these values are this method's, and aren't known to be a real contact's.", "properties": {}}, "notes": ["every interface is clean and at 0 K; the search lets the outer 3 to 4 Å of each crystal mix, which for a reactive metal can take up most or all of the contact, as that may be only 11 Å thick", "the search is short and can miss the lowest arrangement, and the barriers have no image lowering or band bending", "the k-mesh is shifted to leave out the zone's centre, so states at a band's very edge aren't sampled; a negative barrier means that the Fermi level lies in the band, and its size is rough", "in choosing the cells, any more or less O than a stoichiometric face has was priced at whichever end of the semiconductor's range of chemical potentials favours it least"], "caution": "Some of these results are doubtful; see the notes after them.", "electron_barrier_eV": 0.46, "hole_barrier_eV": 3.73, "hse06_band_gap_eV": 4.19, "interface_energy_J_per_m2": 2.14, "interface_energy_with_no_reservoir_J_per_m2": 2.4, "values_are": "means over the cells", "cells_without_a_result": 0, "barrier_standard_error_eV": 0.33, "barrier_standard_error_is": "from the difference between a cell's two interfaces", "chemical_potentials_against_the_elements_eV": {"Ga": -2.61, "O": -1.74, "Cr": -0.07, "Ge": -0.22}, "cells": [{"contact_face": "(111)", "contact_strains_percent": [4.3, -5.5], "area_angstrom2": 35.3, "formula": "Cr34Ga29Ge10O44", "electron_barrier_eV": 0.47, "hole_barrier_eV": 3.72, "interface_energy_J_per_m2": 2.14, "rough_electron_barriers_at_the_semiconductors_upper_and_lower_faces_from_the_field_in_its_middle_eV": [0.0, 0.93], "k_mesh": [6, 6, 1], "largest_force_eV_per_angstrom": 0.054, "relaxation_settled": true, "thickest_mixed_layer_angstrom": 1.4, "contact_atoms": 44, "contact_atoms_over_3.6_angstrom_from_the_semiconductors": 29, "structure_from_the_learned_potential": {"lattice_angstrom": [[-6.077, 0.0, 0.0], [-3.038, -5.808, 0.0], [-2.382, 1.125, 36.928]], "species": ["Cr", "Cr", "Cr", "Ge", "Cr", "Cr", "Cr", "Ge", "Cr", "Cr", "Cr", "Ga", "O", "O", "O", "O", "Ga", "Ga", "Ga", "Ga", "O", "O", "O", "O", "O", "O", "O", "O", "Ga", "Ga", "Ga", "Ga", "O", "O", "O", "O", "Ga", "Ga", "Ga", "Ga", "O", "O", "O", "O", "O", "O", "O", "O", "Ga", "Ga", "Ga", "Ga", "O", "O", "O", "O", "Ga", "Ga", "Ga", "Ga", "O", "O", "O", "O", "O", "O", "O", "O", "Ga", "Ga", "Ga", "Ga", "O", "O", "O", "O", "Ga", "Ga", "O", "Ga", "O", "O", "O", "Cr", "Ga", "Cr", "Cr", "Cr", "Ge", "Cr", "Cr", "Cr", "Ge", "Cr", "Cr", "Cr", "Ge", "Cr", "Cr", "Cr", "Ge", "Cr", "Cr", "Cr", "Ge", "Cr", "Cr", "Cr", "Ge", "Cr", "Cr", "Cr", "Ge", "Cr", "Cr", "Cr", "Ge"], "cartesian_positions_angstrom": [[-3.743, -3.675, -13.303], [-5.992, -2.214, -13.31], [-3.682, -0.738, -13.277], [-7.541, -4.197, -12.688], [-6.025, -0.298, -12.075], [-1.976, -1.784, -12.023], [-5.232, -4.621, -12.027], [-4.359, -2.162, -11.364], [-6.552, -3.116, -10.679], [-7.224, -5.458, -10.466], [-2.8, -4.024, -10.484], [-1.489, -0.288, -10.001], [-2.932, -5.572, -9.094], [-6.088, -5.79, -8.986], [-6.135, -2.851, -8.877], [-3.04, -2.964, -8.849], [-4.582, -2.859, -7.861], [-1.554, -2.881, -7.775], [-9.095, -5.809, -7.102], [-3.049, -0.052, -7.054], [-1.497, -1.222, -7.049], [-4.579, -1.258, -6.996], [-4.577, -4.445, -6.896], [-7.578, -4.461, -6.857], [-3.044, -5.653, -5.079], [-6.071, -5.664, -5.072], [-3.038, -3.038, -4.931], [-6.076, -3.038, -4.931], [-7.596, -4.247, -4.864], [-4.557, -4.247, -4.864], [-6.076, -1.428, -4.054], [-3.038, -1.428, -4.054], [-4.557, -1.385, -3.02], [-1.519, -1.385, -3.02], [-7.596, -4.382, -2.931], [-4.557, -4.382, -2.931], [-6.076, -4.339, -1.897], [-3.038, -4.339, -1.897], [-4.557, -1.52, -1.087], [-1.519, -1.52, -1.087], [-3.038, -2.729, -1.02], [-6.076, -2.729, -1.02], [-3.038, -0.118, -0.913], [-6.076, -0.118, -0.913], [-4.557, -1.303, 0.913], [-1.519, -1.303, 0.913], [-7.596, -4.5, 1.02], [-4.557, -4.5, 1.02], [-6.076, -5.709, 1.087], [-3.038, -5.709, 1.087], [-4.557, -2.89, 1.897], [-1.519, -2.89, 1.897], [-3.038, -2.847, 2.931], [-6.076, -2.847, 2.931], [-3.038, -0.036, 3.02], [-6.076, -0.036, 3.02], [-4.557, -5.802, 4.054], [-7.596, -5.802, 4.054], [-3.038, -2.982, 4.864], [-6.076, -2.982, 4.864], [-7.596, -4.192, 4.931], [-4.557, -4.192, 4.931], [-1.527, -1.574, 5.069], [-4.549, -1.57, 5.07], [-6.069, -2.762, 6.895], [-3.049, -2.752, 6.94], [-6.086, -0.111, 6.97], [-3.031, -0.15, 7.078], [-1.502, -1.349, 7.016], [-4.576, -1.331, 7.015], [-3.088, -4.343, 7.91], [-6.043, -4.317, 7.913], [-7.602, -4.33, 8.934], [-1.428, -1.478, 8.975], [-4.627, -1.419, 8.978], [-4.569, -4.348, 9.033], [-3.025, -1.416, 9.793], [-6.067, -1.372, 10.098], [-3.068, -2.969, 10.82], [-7.608, -4.263, 10.811], [-6.017, -5.751, 10.915], [-6.101, -3.003, 11.013], [-3.004, -5.611, 11.097], [-4.608, -4.395, 11.165], [-3.637, -2.64, 12.608], [-6.147, -5.689, 12.818], [-6.213, -3.383, 12.997], [-8.387, -5.07, 13.096], [-0.892, -1.031, 13.648], [-4.547, -4.336, 14.264], [-4.541, -1.343, 14.396], [-2.199, -2.997, 14.477], [-6.813, -4.826, 15.092], [-6.073, -2.404, 15.622], [-3.088, -5.351, 15.664], [-2.312, -0.977, 15.676], [-3.806, -2.92, 16.328], [-4.548, -0.508, 16.996], [-5.286, -4.859, 17.023], [-7.581, -3.419, 17.038], [-0.765, -1.015, 17.655], [-3.06, -4.4, 18.307], [-5.333, -2.947, 18.323], [-3.069, -1.497, 18.331], [-6.832, -4.898, 18.99], [-1.496, -2.48, 19.637], [-5.313, -1.029, 19.645], [-4.528, -5.396, 19.656], [-3.806, -2.978, 20.303], [-3.062, -0.58, 20.951], [-8.384, -4.919, 20.955], [-6.107, -3.461, 20.972], [-0.753, -1.055, 21.644], [-4.533, -4.472, 22.284], [-2.272, -3.003, 22.276], [-4.523, -1.548, 22.291], [-6.852, -4.938, 22.902]]}, "structure_relaxed_in_r2scan": {"lattice_angstrom": [[-6.077, 0.0, 0.0], [-3.038, -5.808, 0.0], [-2.447, 1.198, 36.971]], "species": ["Cr", "Cr", "Cr", "Ge", "Cr", "Cr", "Cr", "Ge", "Cr", "Cr", "Cr", "Ga", "O", "O", "O", "O", "Ga", "Ga", "Ga", "Ga", "O", "O", "O", "O", "O", "O", "O", "O", "Ga", "Ga", "Ga", "Ga", "O", "O", "O", "O", "Ga", "Ga", "Ga", "Ga", "O", "O", "O", "O", "O", "O", "O", "O", "Ga", "Ga", "Ga", "Ga", "O", "O", "O", "O", "Ga", "Ga", "Ga", "Ga", "O", "O", "O", "O", "O", "O", "O", "O", "Ga", "Ga", "Ga", "Ga", "O", "O", "O", "O", "Ga", "Ga", "O", "Ga", "O", "O", "O", "Cr", "Ga", "Cr", "Cr", "Cr", "Ge", "Cr", "Cr", "Cr", "Ge", "Cr", "Cr", "Cr", "Ge", "Cr", "Cr", "Cr", "Ge", "Cr", "Cr", "Cr", "Ge", "Cr", "Cr", "Cr", "Ge", "Cr", "Cr", "Cr", "Ge", "Cr", "Cr", "Cr", "Ge"], "cartesian_positions_angstrom": [[-3.666, -3.696, -13.36], [-5.894, -2.225, -13.344], [-3.612, -0.773, -13.284], [-7.46, -4.179, -12.726], [-5.916, -0.279, -12.094], [-1.897, -1.811, -12.005], [-5.176, -4.707, -12.052], [-4.282, -2.229, -11.389], [-6.453, -3.135, -10.657], [-6.995, -5.346, -10.523], [-2.709, -4.093, -10.465], [-1.444, -0.449, -9.996], [-3.047, -5.572, -9.036], [-6.074, -5.825, -8.991], [-6.086, -2.846, -8.837], [-2.995, -2.987, -8.829], [-4.532, -2.862, -7.838], [-1.516, -2.875, -7.754], [-9.1, -5.814, -7.11], [-3.042, -0.047, -7.057], [-1.501, -1.229, -6.986], [-4.566, -1.254, -6.973], [-4.576, -4.445, -6.853], [-7.569, -4.47, -6.84], [-3.043, -5.645, -5.046], [-6.078, -5.653, -5.036], [-3.038, -3.038, -4.931], [-6.076, -3.038, -4.931], [-7.596, -4.247, -4.864], [-4.557, -4.247, -4.864], [-6.076, -1.428, -4.054], [-3.038, -1.428, -4.054], [-4.557, -1.385, -3.02], [-1.519, -1.385, -3.02], [-7.596, -4.382, -2.931], [-4.557, -4.382, -2.931], [-6.076, -4.339, -1.897], [-3.038, -4.339, -1.897], [-4.557, -1.52, -1.087], [-1.519, -1.52, -1.087], [-3.038, -2.729, -1.02], [-6.076, -2.729, -1.02], [-3.038, -0.118, -0.913], [-6.076, -0.118, -0.913], [-4.557, -1.303, 0.913], [-1.519, -1.303, 0.913], [-7.596, -4.5, 1.02], [-4.557, -4.5, 1.02], [-6.076, -5.709, 1.087], [-3.038, -5.709, 1.087], [-4.557, -2.89, 1.897], [-1.519, -2.89, 1.897], [-3.038, -2.847, 2.931], [-6.076, -2.847, 2.931], [-3.038, -0.036, 3.02], [-6.076, -0.036, 3.02], [-4.557, -5.802, 4.054], [-7.596, -5.802, 4.054], [-3.038, -2.982, 4.864], [-6.076, -2.982, 4.864], [-7.596, -4.192, 4.931], [-4.557, -4.192, 4.931], [-1.528, -1.58, 5.04], [-4.554, -1.578, 5.039], [-6.075, -2.762, 6.865], [-3.046, -2.758, 6.901], [-6.087, -0.111, 6.938], [-3.038, -0.142, 7.014], [-1.506, -1.344, 7.01], [-4.576, -1.33, 7.004], [-3.088, -4.349, 7.909], [-6.054, -4.326, 7.901], [-7.602, -4.334, 8.92], [-1.44, -1.489, 8.942], [-4.618, -1.407, 8.935], [-4.579, -4.364, 8.986], [-3.03, -1.428, 9.79], [-6.063, -1.371, 10.062], [-3.128, -2.983, 10.785], [-7.633, -4.263, 10.819], [-5.98, -5.791, 10.934], [-6.094, -2.994, 10.99], [-3.003, -5.626, 11.071], [-4.608, -4.411, 11.186], [-3.61, -2.588, 12.591], [-6.006, -5.761, 12.84], [-6.251, -3.378, 12.937], [-8.423, -4.985, 13.107], [-0.811, -1.006, 13.684], [-4.512, -4.292, 14.217], [-4.499, -1.331, 14.397], [-2.18, -2.971, 14.467], [-6.778, -4.822, 15.065], [-6.05, -2.388, 15.624], [-3.05, -5.326, 15.675], [-2.265, -0.936, 15.688], [-3.788, -2.893, 16.316], [-4.534, -0.462, 17.009], [-5.28, -4.834, 17.027], [-7.566, -3.41, 17.026], [-0.741, -0.99, 17.66], [-3.035, -4.346, 18.302], [-5.296, -2.911, 18.334], [-3.043, -1.471, 18.339], [-6.816, -4.857, 19.006], [-1.484, -2.439, 19.645], [-5.286, -1.003, 19.64], [-4.518, -5.362, 19.668], [-3.782, -2.946, 20.322], [-3.025, -0.529, 20.966], [-8.354, -4.879, 20.977], [-6.075, -3.423, 20.99], [-0.735, -1.01, 21.649], [-4.532, -4.43, 22.306], [-2.252, -2.972, 22.29], [-4.528, -1.512, 22.305], [-6.839, -4.918, 22.939]]}}, {"contact_face": "(111)", "contact_strains_percent": [4.3, -5.5], "area_angstrom2": 35.3, "formula": "Cr34Ga29Ge10O44", "electron_barrier_eV": 0.46, "hole_barrier_eV": 3.73, "interface_energy_J_per_m2": 2.14, "rough_electron_barriers_at_the_semiconductors_upper_and_lower_faces_from_the_field_in_its_middle_eV": [-0.01, 0.92], "k_mesh": [6, 6, 1], "largest_force_eV_per_angstrom": 0.058, "relaxation_settled": true, "thickest_mixed_layer_angstrom": 1.4, "contact_atoms": 44, "contact_atoms_over_3.6_angstrom_from_the_semiconductors": 29, "structure_from_the_learned_potential": {"lattice_angstrom": [[-6.077, 0.0, 0.0], [-3.038, -5.808, 0.0], [2.396, 1.707, 36.9]], "species": ["Cr", "Cr", "Cr", "Ge", "Cr", "Cr", "Cr", "Ge", "Cr", "Cr", "Cr", "Ga", "O", "O", "O", "O", "Ga", "Ga", "Ga", "Ga", "O", "O", "O", "O", "O", "O", "O", "O", "Ga", "Ga", "Ga", "Ga", "O", "O", "O", "O", "Ga", "Ga", "Ga", "Ga", "O", "O", "O", "O", "O", "O", "O", "O", "Ga", "Ga", "Ga", "Ga", "O", "O", "O", "O", "Ga", "Ga", "Ga", "Ga", "O", "O", "O", "O", "O", "O", "O", "Ga", "Ga", "O", "Ga", "Ga", "O", "O", "O", "O", "Ga", "Ga", "O", "Ga", "O", "O", "O", "Cr", "Ga", "Cr", "Cr", "Cr", "Ge", "Cr", "Cr", "Cr", "Ge", "Cr", "Cr", "Cr", "Ge", "Cr", "Cr", "Cr", "Ge", "Cr", "Cr", "Cr", "Ge", "Cr", "Cr", "Cr", "Ge", "Cr", "Cr", "Cr", "Ge", "Cr", "Cr", "Cr", "Ge"], "cartesian_positions_angstrom": [[-2.343, -2.031, -13.285], [-6.165, -3.495, -13.284], [-8.471, -4.957, -13.259], [-4.626, -1.51, -12.681], [-6.169, -5.417, -12.056], [-4.082, -3.937, -12.002], [-0.824, -1.044, -11.992], [-7.776, -3.486, -11.338], [-5.495, -2.628, -10.627], [-5.099, -0.135, -10.523], [-3.4, -1.724, -10.461], [-4.666, -5.419, -9.991], [-3.182, -0.143, -9.078], [-3.064, -5.617, -8.978], [-5.98, -2.964, -8.844], [-3.041, -2.788, -8.828], [-1.483, -2.874, -7.866], [-4.504, -2.842, -7.715], [-3.053, -0.082, -7.082], [-9.108, -5.833, -7.041], [-1.488, -1.256, -7.006], [-4.584, -1.247, -6.884], [-7.574, -4.45, -6.897], [-4.562, -4.476, -6.887], [-3.041, -5.64, -5.055], [-6.07, -5.657, -5.073], [-3.038, -3.038, -4.931], [-6.076, -3.038, -4.931], [-7.596, -4.247, -4.864], [-4.557, -4.247, -4.864], [-6.076, -1.428, -4.054], [-3.038, -1.428, -4.054], [-4.557, -1.385, -3.02], [-1.519, -1.385, -3.02], [-7.596, -4.382, -2.931], [-4.557, -4.382, -2.931], [-6.076, -4.339, -1.897], [-3.038, -4.339, -1.897], [-4.557, -1.52, -1.087], [-1.519, -1.52, -1.087], [-3.038, -2.729, -1.02], [-6.076, -2.729, -1.02], [-3.038, -0.118, -0.913], [-6.076, -0.118, -0.913], [-4.557, -1.303, 0.913], [-1.519, -1.303, 0.913], [-7.596, -4.5, 1.02], [-4.557, -4.5, 1.02], [-6.076, -5.709, 1.087], [-3.038, -5.709, 1.087], [-4.557, -2.89, 1.897], [-1.519, -2.89, 1.897], [-3.038, -2.847, 2.931], [-6.076, -2.847, 2.931], [-3.038, -0.036, 3.02], [-6.076, -0.036, 3.02], [-4.557, -5.802, 4.054], [-7.596, -5.802, 4.054], [-3.038, -2.982, 4.864], [-6.076, -2.982, 4.864], [-7.596, -4.192, 4.931], [-4.557, -4.192, 4.931], [-1.526, -1.57, 5.073], [-4.549, -1.565, 5.074], [-6.069, -2.766, 6.894], [-3.044, -2.75, 6.924], [-6.088, -0.117, 6.982], [-4.579, -1.337, 7.019], [-1.503, -1.358, 7.023], [-3.03, -0.155, 7.122], [-3.068, -4.339, 7.9], [-6.023, -4.311, 7.935], [-7.597, -4.301, 8.939], [-4.654, -1.461, 8.979], [-1.451, -1.525, 8.982], [-4.53, -4.273, 9.037], [-3.054, -1.438, 9.789], [-6.09, -1.497, 10.107], [-6.044, -5.694, 10.803], [-7.59, -4.398, 10.814], [-3.098, -2.907, 10.933], [-3.011, -5.668, 11.002], [-6.113, -3.061, 11.117], [-4.503, -4.267, 11.172], [-2.444, -0.228, 12.598], [-2.972, -2.973, 12.83], [-2.908, -5.296, 12.995], [-6.796, -3.612, 13.097], [-5.185, -1.836, 13.647], [-4.562, -4.341, 14.259], [-1.532, -1.524, 14.384], [-6.917, -5.684, 14.471], [-2.296, -3.849, 15.089], [-6.075, -0.467, 15.621], [-6.025, -3.324, 15.663], [-3.763, -1.893, 15.671], [-5.305, -5.754, 16.321], [-1.524, -2.359, 16.991], [-3.827, -3.818, 17.02], [-7.609, -5.266, 17.034], [-5.307, -1.854, 17.654], [-6.051, -4.282, 18.302], [-3.78, -5.731, 18.318], [-3.003, -1.372, 18.329], [-2.277, -3.778, 18.984], [-4.576, -0.389, 19.632], [-6.838, -1.842, 19.642], [-4.582, -3.287, 19.652], [-5.305, -5.702, 20.301], [-3.01, -2.299, 20.947], [-6.806, -3.759, 20.949], [-3.004, -5.216, 20.97], [-5.313, -1.81, 21.637], [-4.578, -4.204, 22.27], [-6.843, -5.671, 22.275], [-1.539, -1.325, 22.291], [-2.262, -3.74, 22.907]]}, "structure_relaxed_in_r2scan": {"lattice_angstrom": [[-6.077, 0.0, 0.0], [-3.038, -5.808, 0.0], [2.401, 1.626, 36.945]], "species": ["Cr", "Cr", "Cr", "Ge", "Cr", "Cr", "Cr", "Ge", "Cr", "Cr", "Cr", "Ga", "O", "O", "O", "O", "Ga", "Ga", "Ga", "Ga", "O", "O", "O", "O", "O", "O", "O", "O", "Ga", "Ga", "Ga", "Ga", "O", "O", "O", "O", "Ga", "Ga", "Ga", "Ga", "O", "O", "O", "O", "O", "O", "O", "O", "Ga", "Ga", "Ga", "Ga", "O", "O", "O", "O", "Ga", "Ga", "Ga", "Ga", "O", "O", "O", "O", "O", "O", "O", "Ga", "Ga", "O", "Ga", "Ga", "O", "O", "O", "O", "Ga", "Ga", "O", "Ga", "O", "O", "O", "Cr", "Ga", "Cr", "Cr", "Cr", "Ge", "Cr", "Cr", "Cr", "Ge", "Cr", "Cr", "Cr", "Ge", "Cr", "Cr", "Cr", "Ge", "Cr", "Cr", "Cr", "Ge", "Cr", "Cr", "Cr", "Ge", "Cr", "Cr", "Cr", "Ge", "Cr", "Cr", "Cr", "Ge"], "cartesian_positions_angstrom": [[-2.378, -1.996, -13.346], [-6.211, -3.476, -13.304], [-8.504, -4.884, -13.296], [-4.659, -1.485, -12.708], [-6.202, -5.416, -12.055], [-4.114, -3.909, -11.99], [-0.826, -0.975, -11.986], [-7.801, -3.428, -11.381], [-5.527, -2.598, -10.595], [-5.22, -0.172, -10.55], [-3.512, -1.761, -10.421], [-4.683, -5.354, -9.984], [-3.112, -0.132, -9.029], [-3.058, -5.574, -8.974], [-6.012, -2.964, -8.811], [-3.078, -2.771, -8.789], [-1.512, -2.86, -7.843], [-4.541, -2.833, -7.685], [-3.049, -0.078, -7.089], [-9.112, -5.828, -7.044], [-1.486, -1.255, -6.954], [-4.589, -1.231, -6.856], [-7.592, -4.443, -6.868], [-4.567, -4.474, -6.852], [-3.038, -5.632, -5.02], [-6.07, -5.648, -5.04], [-3.038, -3.038, -4.931], [-6.076, -3.038, -4.931], [-7.596, -4.247, -4.864], [-4.557, -4.247, -4.864], [-6.076, -1.428, -4.054], [-3.038, -1.428, -4.054], [-4.557, -1.385, -3.02], [-1.519, -1.385, -3.02], [-7.596, -4.382, -2.931], [-4.557, -4.382, -2.931], [-6.076, -4.339, -1.897], [-3.038, -4.339, -1.897], [-4.557, -1.52, -1.087], [-1.519, -1.52, -1.087], [-3.038, -2.729, -1.02], [-6.076, -2.729, -1.02], [-3.038, -0.118, -0.913], [-6.076, -0.118, -0.913], [-4.557, -1.303, 0.913], [-1.519, -1.303, 0.913], [-7.596, -4.5, 1.02], [-4.557, -4.5, 1.02], [-6.076, -5.709, 1.087], [-3.038, -5.709, 1.087], [-4.557, -2.89, 1.897], [-1.519, -2.89, 1.897], [-3.038, -2.847, 2.931], [-6.076, -2.847, 2.931], [-3.038, -0.036, 3.02], [-6.076, -0.036, 3.02], [-4.557, -5.802, 4.054], [-7.596, -5.802, 4.054], [-3.038, -2.982, 4.864], [-6.076, -2.982, 4.864], [-7.596, -4.192, 4.931], [-4.557, -4.192, 4.931], [-1.522, -1.575, 5.043], [-4.548, -1.571, 5.045], [-6.068, -2.767, 6.865], [-3.038, -2.753, 6.884], [-6.082, -0.113, 6.949], [-4.573, -1.333, 7.012], [-1.501, -1.35, 7.013], [-3.027, -0.14, 7.061], [-3.058, -4.341, 7.896], [-6.026, -4.315, 7.934], [-7.596, -4.308, 8.932], [-4.642, -1.439, 8.944], [-1.46, -1.536, 8.938], [-4.524, -4.262, 8.993], [-3.049, -1.436, 9.786], [-6.092, -1.51, 10.069], [-5.976, -5.688, 10.769], [-7.555, -4.422, 10.828], [-3.158, -2.858, 10.961], [-3.02, -5.687, 10.979], [-6.107, -3.053, 11.092], [-4.498, -4.26, 11.191], [-2.468, -0.272, 12.587], [-3.106, -2.896, 12.85], [-2.871, -5.304, 12.935], [-6.779, -3.688, 13.104], [-5.269, -1.864, 13.69], [-4.599, -4.386, 14.22], [-1.579, -1.537, 14.394], [-6.933, -5.706, 14.465], [-2.335, -3.858, 15.064], [-6.106, -0.481, 15.63], [-6.064, -3.349, 15.678], [-3.812, -1.933, 15.691], [-5.33, -5.784, 16.318], [-1.541, -2.409, 17.005], [-3.835, -3.842, 17.024], [-7.627, -5.269, 17.026], [-5.336, -1.882, 17.663], [-6.08, -4.331, 18.305], [-3.819, -5.767, 18.335], [-3.033, -1.401, 18.34], [-2.299, -3.819, 19.002], [-4.592, -0.429, 19.639], [-6.869, -1.866, 19.642], [-4.593, -3.314, 19.669], [-5.333, -5.736, 20.326], [-3.052, -2.346, 20.974], [-6.844, -3.802, 20.978], [-3.038, -5.248, 20.986], [-5.338, -1.85, 21.643], [-4.593, -4.241, 22.289], [-6.865, -5.708, 22.299], [-1.545, -1.361, 22.322], [-2.286, -3.778, 22.949]]}}], "notes_on_the_results": {"notes": ["in cells 1 and 2 one or more of the contact's atoms have at least four O neighbours, as in their oxide, which the mixed layer's thickness can miss; the barrier is that of this reacted interface", "at electron barriers under 0.31 eV the Fermi level is inside r²SCAN's own conduction band, whose electrons may hold the barrier up", "the search could add or remove atoms at the chemical potentials given, as if from a reservoir, and the interface energy includes what that gained; had the two crystals been their only source, with pure elements left over, the same cells would give 2.40 J/m², or less if those elements reacted in turn", "the valence edge is the highest level on the k-mesh, without spin–orbit coupling, so the gap and the hole barrier may be a little over this method's converged values"]}, "run_times": ["structure search with the learned potential PET-MAD, 2 runs (117 atoms): 752 to 791 s each on 16 vCPUs (AMD EPYC).", "r²SCAN relaxation, 2 runs (117 atoms): 328 to 893 s each on 16 vCPUs (Intel Xeon).", "r²SCAN single point (117 atoms): 1,618 s on 16 vCPUs (Intel Xeon).", "r²SCAN single point (117 atoms): 589 s on 16 vCPUs (Intel Xeon)."]}